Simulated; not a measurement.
{"formula": "FeBr2", "space_group": "P-3m1", "property": "the electronic and static permittivities, Born charges and optical vibrations at Γ", "method": {"name": "the dielectric response, starting from the crystal as relaxed in PBE0", "program": "Our DFT code for the ground state", "in_general": "Perturbation theory gives the electronic permittivity and, except in most magnets, the Born charges. Where it can't take the ground state's functional, another stands in. Harmonic vibrations give the ions' part. Against measurements, r²SCAN's electronic permittivity was typically 5% off (HSE06's 2%), at worst 31% high or 66% low, and the top frequency 3%. Across 120 crystals, r²SCAN's static permittivity was typically 4% off below 20, and 21% above. Our DFT code gives the electrons' response and force constants. A repeat uses VASP. Our own scripts take slopes where runs give only forces or Berry phases, impose symmetry and sum rules, find the modes, and apply Gonze and Lee's formulas."}, "structure": {"cell": {"a": 3.794, "c": 7.073}, "sites": [["Fe", "1a", 0, 0, 0], ["Br", "2d", "1/3", "2/3", 0.209]], "relaxed_in": "PBE0", "starting_structure": "a measured one from the Crystallography Open Database"}, "values": {"electronic_permittivity": null, "static_permittivity": null, "refractive_index": null, "birefringence": null, "lowest_optical_vibration_at_Γ_in_cm⁻¹": null, "highest_vibration_at_Γ_without_the_longitudinal_shift_in_cm⁻¹": null, "highest_vibration_at_Γ_with_the_longitudinal_shift_in_cm⁻¹": null}, "notes_on_the_results": {"notes": ["Permittivity: no result. Its electrons found their state only from a start with a U, so the response's own runs could settle in another."]}}